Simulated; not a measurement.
{"formula": "Pd3CdH", "space_group": "Pm-3m", "property": "optical response and colour of a metal", "method": {"name": "r²SCAN", "program": "dft", "known_error": "In our tests on 21 metals, its reflectance near 633 nm missed the measured one by 4 percentage points in the median, but by 19 to 28 in copper, TiN and AuAl₂, and in an earlier test by 38 in VN."}, "notes": ["The spectrum is that of independent particles, without local fields or spin–orbit coupling. The free electrons' damping isn't calculated, but taken as 0.1 eV. The transitions between bands are smeared by 0.1 eV, and their lifetimes, which would smooth peaks and dips, are left out.", "A reflectance is a flat surface's at normal incidence, and the colour is that of its mirror reflection in daylight. They and ε are means over polarisations. The film is free-standing and has that mean ε, and the sunlight is AM1.5G. The sphere is far smaller than the wavelength, and a value for a range is a mean over photon energy. The dip is the lowest clear local minimum from 390 to 750 nm, and its place is only rough.", "The lowest plasmon is taken as the first energy at which ε₁ rises through zero with an ε₂ under 2, or under 5 if that zero is sharp."], "values": {"unscreened_plasma_energy_of_free_electrons_eV": 5.38, "lowest_plasmon_eV": null, "interband_onset_eV": null, "reflectance_percent": {"450 nm": 57, "550 nm": 56, "633 nm": 53, "650 nm": 53}, "permittivity_at_633_nm": {"ε1": -0.94, "ε2": 18}, "dip_in_reflectance": {"wavelength_nm": 600, "reflectance_percent": 51}, "interband_ε2": {"0.5 eV": 13, "0.75 eV": 20, "1 eV": 21, "1.25 eV": 18, "1.5 eV": 20, "2 eV": 17, "3 eV": 8.9, "5 eV": 3.5}, "plasmonic_quality_−ε1/ε2_at_633_nm": 0.05, "colour_CIELAB": {"L*": 79, "a*": -3, "b*": -2, "C*": 4}, "sunlight_absorbed_by_an_opaque_piece_percent": 42, "daylight_through_a_10_nm_film_percent": 24, "absorption_of_a_small_sphere_in_water_um2_per_um3": {"400 to 700 nm": 19, "700 to 1350 nm": 6.8}, "mean_interband_ε2_from_800_to_2500_nm": 19}, "structure": {"cell": {"a": 4.037}, "sites": [["Pd", "3c", 0, 0.5, 0.5], ["Cd", "1a", 0, 0, 0], ["H", "1b", 0.5, 0.5, 0.5]], "relaxed_in": "r²SCAN", "starting_structure": "a calculated one, made by putting other elements into a structure from the Materials Project or the Crystallography Open Database and relaxing it with the learned potential PET-OMat"}, "ground_state": {"method": "r²SCAN", "program": "dft", "energy_above_hull_meV_per_atom": 0, "magnetic_order": "none"}, "notes_on_the_results": {"notes": ["The mean ε₁ first rises through zero at 2.04 eV, but with an ε₂ of 17 that is too damped to count as a plasmon. The mean ε has no plasmon up to 24 eV.", "Up to 8 eV, the mean ε₂ of the transitions between bands has a local peak of 23 at 0.9 eV. It is already over 1 at 0.3 eV, the lowest energy that is looked at, so no onset is given.", "Between 0.5 and 5 eV, a small sphere of it in water absorbs with its most prominent peak at 4.51 eV, where its cross-section for each volume is 99 μm² per μm³ and ε is −1.8 + 4.1i. The sphere's plasmon needs ε₁ near −3.5 and a small ε₂."]}, "run_times": {"this_property": ["r²SCAN single point with independent-particle optics (5 atoms, 11×11×11 k-mesh, 75 bands, k·p interpolation between the k-points): 22 s on 4 vCPUs (AMD EPYC)."]}}